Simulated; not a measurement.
{"formula": "MnNiAs2", "space_group": "Pmn2_1", "property": "electric field gradients and quadrupole couplings", "method": {"name": "r²SCAN", "program": "our DFT code", "known_error": "In our tests on 74 crystals, none a known magnet or with a U, 83 quadrupole couplings lay typically 10% from the measured ones, but small ones can be far off, and in four salts with nearly degenerate d orbitals Fe's Mössbauer splittings were mostly 1.6 to 3 times too large."}, "notes": ["The gradients are for atoms at rest. Vzz is the tensor's principal value of largest size. A coupling is the size of eQVzz/h, for the isotope's tabulated quadrupole moment Q (Stone, IAEA, INDC(NDS)-0833, 2021). A site's number counts its element's sites in the structure's order.", "The gradient at Ni is less sure than the known error says. In our repeats of gradients over 0.3 × 10²¹ V/m² that passed our other checks, our DFT code's and VASP's sizes differed by over a quarter at 17 of 48 sites of Ni and 12 of 44 of Ir, against 4% of all others.", "The remaining notes are on the crystal's structure and ground state.", "r²SCAN can give a metal moments that are too large, or that the real one lacks, and can choose the wrong order."], "caution": "Some of these results are doubtful; see the notes after them.", "structure": {"cell": {"a": 3.682, "b": 5.261, "c": 6.387}, "sites": [["Mn", "2a", 0, 0.2466, 0], ["Ni", "2a", 0, 0.7485, 0.022], ["As", "2a", 0, 0.0353, 0.3494], ["As", "2a", 0, 0.49, 0.6709]], "relaxed_in": "r²SCAN", "starting_structure": "a calculated one from the Open Quantum Materials Database"}, "values": {"sites": {"Mn": {"Vzz_1e21_V_per_m2": 2.58, "asymmetry": 0.86, "isotope": "55Mn", "quadrupole_coupling_size_MHz": 20.6, "highest_NQR_line_MHz": 5.56}, "Ni": {"Vzz_1e21_V_per_m2": -1.56, "asymmetry": 0.17, "isotope": "61Ni", "quadrupole_coupling_size_MHz": 6.1, "highest_NQR_line_MHz": 3.07}, "As1": {"Vzz_1e21_V_per_m2": 9.62, "asymmetry": 0.14, "isotope": "75As", "quadrupole_coupling_size_MHz": 72.3, "highest_NQR_line_MHz": 36.3}, "As2": {"Vzz_1e21_V_per_m2": 13.3, "asymmetry": 0.33, "isotope": "75As", "quadrupole_coupling_size_MHz": 100, "highest_NQR_line_MHz": 50.9}}}, "ground_state": {"method": "r²SCAN", "program": "our DFT code", "energy_above_hull_meV_per_atom": 57, "magnetic_order": "antiferromagnetic"}, "notes_on_the_results": {"notes": ["By Löwdin's projections, As1's p orbital along the axis of Vzz holds 1.19 electrons, and the two across it 1.30 each on average; As2's p orbital along the axis of Vzz holds 1.16 electrons, and the two across it 1.33 each on average. These counts move charge from anions to cations, so they compare only between sites with like neighbours, and to about 0.03 electron. In our tests an imbalance of under 0.2 electron followed the gradient poorly.", "At Mn and Ni, a coarser mesh of k-points may change the gradient by up to a quarter, or by 0.04 × 10²¹ V/m² where it is small.", "The gradients are those of the magnetic state, whose order, uneven filling of the orbitals or slight distortion can give a site a gradient or an asymmetry that the structure's symmetry forbids. Where it makes a site's atoms differ, the largest is given. Vzz runs from +8.56 to +9.62 at As1, from +12.8 to +13.3 at As2, from +2.43 to +2.58 at Mn and from −1.56 to −0.55 at Ni. An NQR line leaves out the hyperfine field of that order, which would split it.", "Where the asymmetry is near 1, Vzz's sign and axis say little.", "The remaining notes are on the crystal's structure and ground state.", "The crystal's relaxation moved far from the starting structure.", "A non-collinear magnetic order, of which none was calculated, is likely to be lower.", "In its magnetic order, a distortion shifts atoms by up to 0.01 Å, which is averaged out in the structure that is given."]}, "run_times": {"this_property": ["Our DFT code, r²SCAN single point with electric field gradients, 2 runs (16 atoms, spin-polarised): 79 s (350 k-points) and 2.5 min (780 k-points) on 16 vCPUs (AMD EPYC).", "Our DFT code, r²SCAN single point (16 atoms, 360 k-points, spin-polarised): 1.9 min on 16 vCPUs (AMD EPYC).", "Together these used 91 vCPU-minutes."]}}